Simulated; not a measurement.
{"material": "Pnma SrHfO₃(001) on Pm-3m FeCo(110)", "what": "A dielectric film's permittivity, and the inverse capacitance of its ideal interface, calculated in r²SCAN+rVV10", "check_against_measurements": "The interface capacitance from this method failed its check against measurements, so it is only an ideal, abrupt interface's and shouldn't be taken for a real device's. On six measured capacitors it did worse than guessing, being about 60 m²/F too low for two of amorphous Al₂O₃, for which sapphire stood in, and from 7 too low to 9 too high for the others. The permittivities were far better than guessing, but also missed the bars that were set beforehand: the static one through a few crystals with soft modes, and the electronic one narrowly.", "cell": {"method": "Both lattices are from r²SCAN+rVV10 in VASP, and the electrode is strained to fit the film. This is the pair's smallest fit, whose faces needn't be those that would grow. The learned potential PET-MAD, with D3's dispersion, relaxed 32 placings and chose the endings and how the two lie. The potential has no spin, so it held the electrode rigid, with stand-ins for any Fe or Co. r²SCAN+rVV10 in our DFT code then relaxed the stack to 0.01 eV/Å, within any symmetry that it nearly had, and with the electrode's last 3 Å held where that potential left it. In DFT the electrode started as a ferromagnet. It wasn't searched for unstable modes, and nothing tests whether the two would react.", "film": {"bulk_lattice_lengths_A": [5.779, 8.146, 5.761], "atoms": 90, "thickness_between_outer_atoms_A": 25.2, "plane_at_the_interface_before_relaxing": "2 O"}, "electrode": {"bulk_lattice_lengths_A": [2.828, 2.828, 2.828], "atoms": 40, "thickness_between_outer_atoms_A": 7.9, "plane_at_the_interface_before_relaxing": "4 Fe and 4 Co", "strain_in_the_plane": "+2.2% and +1.8%"}, "shortest_distance_across": "2.08 Å, from the electrode's Co to the film's O"}, "definitions": "The permittivity is along the film's normal. For a film of thickness t, 1/C per area is t/(ε ε₀) plus this one interface's inverse capacitance, and a capacitor's other interface adds its own. t counts from where the film would begin if all its atoms had the density of its middle, and each Å by which that plane is moved into the film adds 11.29/ε m²/F. A negative value only means that the film acts thinner than t. The added oxide thickness is the same quantity in Å of SiO₂. The electrode's imperfect screening is included. A small part of that, the Fermi level's rise within its bands, was worked out from its levels outside the program. Here t counts from 1.22 Å above the electrode's highest atom. Our DFT code's own output counts t from the input's dielectric_boundary, midway between the two sides, and lacks that small part, so it prints another value.", "with_relaxed_ions": {"method": "r²SCAN+rVV10, on 5×3 k-points with 0.15 eV of Gaussian smearing. A charged sheet over the film draws in 3×10¹² electrons per cm², and the values come from a straight line through the potential's change in the film. The ions relax in its field, at 0 K, with the film free along its normal and in shear but clamped in its plane. Constant forces cancel those that the first relaxation left.", "program": "Our DFT code (PAW, 500 eV)", "known_error": "The permittivity was a median of 4% from measurements at room temperature, on 39 crystals, but four of the five measured above 30 came out 18 to 110% too high. The inverse capacitance failed its check, and in trials on about 40 stacks a thicker film, a tighter relaxation or an electrode's finer k-mesh moved it by up to 0.8 m²/F, but for one that then fell into another structure.", "warnings": ["Some of these results are doubtful; see the notes after them."], "moment_of_the_cell_bohr_magnetons": 95.8, "errors_from_the_lines_bend_and_any_leak_alone": {"permittivity": 1.0, "inverse_capacitance_m2_per_F": 0.3}, "static_permittivity": 26.3, "inverse_interface_capacitance_m2_per_F": -0.4, "added_oxide_thickness_A": -0.1, "notes_on_the_results": {"warnings": ["The gate stack's results may be inaccurate because the permittivity varies by 5.1% near the middle of the film. Use a thicker film of one material."]}}, "with_frozen_ions": {"method": "r²SCAN+rVV10, on 5×3 k-points with 0.15 eV of Gaussian smearing. A charged sheet over the film draws in 3×10¹² electrons per cm², and the values come from a straight line through the potential's change in the film. The ions are frozen.", "program": "Our DFT code (PAW, 500 eV)", "known_error": "The permittivity was 5% too high on average, against 36 measured crystals. This inverse capacitance wasn't compared with measurements. A k-mesh twice as fine moved it by up to 0.3 m²/F on ten electrodes. VASP repeated it within 0.5 on five of the six stacks that had a value in both codes.", "moment_of_the_cell_bohr_magnetons": 95.8, "errors_from_the_lines_bend_and_any_leak_alone": {"permittivity": 0.002, "inverse_capacitance_m2_per_F": 0.02}, "electronic_permittivity": 4.13, "inverse_interface_capacitance_m2_per_F": -1.0, "added_oxide_thickness_A": -0.3}, "bulk_crystal": {"method": "The dielectric response of the film's bulk crystal in r²SCAN+rVV10, along the film's normal, at 0 K and in a fixed cell", "program": "our DFT code", "known_error": "Against measurements, the electronic value was 5% too high on average (41 crystals). The static one was a median of 5% off (43), but up to 60% too high where a mode is soft, and over three times too high in rutile.", "pressure_at_this_lattice_GPa": -0.3, "static_permittivity": 25.9, "electronic_permittivity": 4.13}, "structure": {"about": "As relaxed above. The first 90 atoms are the film's.", "cell_in_the_plane_A": [[5.779, 0.0], [0.0, 8.146]], "symbols": "O O O Sr Hf Hf Sr O O O O O O Sr Hf Hf Sr O O O O O O Sr Hf Hf Sr O O O O O O Sr Hf Hf Sr O O O O O O Sr Hf Hf Sr O O O O O O Sr Hf Hf Sr O O O O O O Sr Hf Hf Sr O O O O O O Sr Hf Hf Sr O O O O O O Sr Hf Hf Sr O O O Fe Co Fe Co Fe Co Fe Co Fe Co Fe Co Fe Co Fe Co Fe Co Fe Co Fe Co Fe Co Fe Co Fe Co Fe Co Fe Co Fe Co Fe Co Fe Co Fe Co", "positions_A": "1.83 4.03 40.53; 1.83 0.05 40.53; 5.52 6.11 39.98; 2.98 2.04 39.67; 0.17 8.10 39.55; 0.17 4.12 39.55; 2.97 6.11 39.85; 5.57 2.04 39.55; 4.06 4.25 38.42; 4.06 7.98 38.42; 1.07 4.31 37.83; 1.07 7.91 37.83; 2.67 2.04 37.14; 5.54 6.11 36.71; 2.87 0.01 36.76; 2.87 4.07 36.76; 0.09 2.04 36.71; 2.94 6.11 36.39; 4.48 3.78 35.50; 4.48 0.30 35.50; 1.61 3.80 35.08; 1.61 0.28 35.08; 0.02 6.11 34.25; 3.00 2.04 33.89; -0.03 0.01 33.86; -0.03 4.07 33.86; 2.70 6.11 33.85; 5.64 2.04 33.47; 4.09 4.37 32.62; 4.09 7.86 32.62; 1.19 4.37 32.22; 1.19 7.85 32.22; 2.75 2.04 31.39; 5.57 6.11 31.02; 2.84 0.00 30.99; 2.84 4.07 30.99; 0.11 2.04 30.95; 2.93 6.11 30.59; 4.48 3.78 29.74; 4.48 0.30 29.74; 1.59 3.78 29.35; 1.59 0.30 29.35; 0.04 6.11 28.51; 3.00 2.04 28.14; -0.05 0.00 28.11; -0.05 4.08 28.11; 2.68 6.11 28.08; 5.64 2.04 27.71; 4.08 4.37 26.87; 4.09 7.85 26.87; 1.20 4.37 26.47; 1.20 7.85 26.47; 2.75 2.04 25.63; 5.58 6.11 25.25; 2.84 0.00 25.24; 2.84 4.08 25.24; 0.11 2.04 25.21; 2.93 6.11 24.83; 4.51 3.80 24.02; 4.50 0.28 24.02; 1.61 3.78 23.59; 1.60 0.29 23.59; 0.05 6.11 22.70; 2.98 2.04 22.36; -0.05 0.02 22.36; -0.05 4.06 22.37; 2.69 6.11 22.32; 5.62 2.04 21.99; 4.04 4.31 21.18; 4.05 7.91 21.16; 1.16 4.27 20.69; 1.16 7.95 20.69; 2.79 2.04 19.74; 5.59 6.12 19.53; 2.85 8.13 19.49; 2.85 4.08 19.50; 0.05 2.04 19.44; 2.88 6.11 19.27; 4.56 3.99 18.32; 4.54 0.11 18.30; 1.76 3.94 17.73; 1.75 0.12 17.72; 5.78 6.12 17.04; 3.05 2.01 16.69; 0.00 0.02 16.64; 0.00 4.11 16.66; 2.93 6.07 16.73; 5.68 2.05 16.82; 4.11 4.12 15.41; 4.12 8.01 15.36; 2.64 3.45 6.00; 4.08 1.41 6.00; 2.64 1.41 7.96; 4.08 3.45 7.96; 2.63 3.45 9.94; 4.08 1.41 9.93; 2.64 1.42 11.92; 4.08 3.44 11.91; 2.59 3.46 13.94; 4.09 1.38 13.77; 2.64 7.52 6.00; 4.08 5.49 6.00; 2.64 5.49 7.96; 4.08 7.52 7.96; 2.64 7.52 9.93; 4.08 5.48 9.94; 2.64 5.49 11.94; 4.07 7.51 11.90; 2.57 7.55 13.93; 4.11 5.46 13.82; 5.53 3.45 6.00; 1.19 1.41 6.00; 5.53 1.41 7.96; 1.19 3.45 7.96; 5.53 3.45 9.94; 1.19 1.41 9.93; 5.53 1.42 11.90; 1.20 3.45 11.92; 5.54 3.42 13.89; 1.19 1.42 13.82; 5.53 7.52 6.00; 1.19 5.49 6.00; 5.53 5.49 7.96; 1.19 7.52 7.96; 5.53 7.52 9.94; 1.20 5.49 9.94; 5.53 5.48 11.92; 1.20 7.52 11.91; 5.57 7.53 13.85; 1.18 5.50 13.85"}, "run_times": ["structure search with the learned potential PET-MAD and D3 (130 atoms): 183 s on 16 vCPUs (Intel Xeon).", "r²SCAN+rVV10 relaxation of the stack in our DFT code (130 atoms): 1,535 s on 32 vCPUs (AMD EPYC).", "r²SCAN+rVV10 gating of the stack with frozen ions in our DFT code (130 atoms): 1,592 s on 32 vCPUs (AMD EPYC).", "r²SCAN+rVV10 gating of the stack with relaxed ions in our DFT code (130 atoms): 11,197 s on 60 vCPUs (Intel Xeon).", "r²SCAN+rVV10 dielectric response of the bulk crystal in our DFT code (20 atoms): 150 s on 16 vCPUs (AMD EPYC)."]}